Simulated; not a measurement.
{"formula": "Sr2Au4In3Bi", "space_group": "P-4m2", "property": "Mössbauer parameters", "of": {"nucleus": "197Au"}, "method": {"name": "r²SCAN", "program": "dft", "known_error": "Those of linear gold(I) were 11 to 38% too small, and those of square-planar gold(III) up to 1.9 mm/s off, most of all where the measured one is near zero."}, "notes": ["Spin–orbit coupling is left out, which can move the gradients at and beside Au, In and Bi. In our tests it moved some heavy elements' by next to nothing, and Bi's in Bi₂Se₃ by over half.", "The line was fitted to shifts from −1.47 to +2.45 mm/s, so one outside that range may be further off."], "caution": "Some of these results are doubtful; see the notes after them.", "structure": {"cell": {"a": 4.76, "c": 11.442}, "sites": [["Sr", "2g", 0, 0.5, 0.2369], ["Au", "1a", 0, 0, 0], ["Au", "1b", 0.5, 0.5, 0], ["Au", "2g", 0, 0.5, 0.6468], ["In", "1c", 0.5, 0.5, 0.5], ["In", "2g", 0, 0.5, 0.8804], ["Bi", "1d", 0, 0, 0.5]], "relaxed_in": "r²SCAN", "starting_structure": "a calculated one from the Alexandria database"}, "values": {"sites": {"Au1": {"isomer_shift_mm_per_s": null, "quadrupole_splitting_mm_per_s": 0.16}, "Au2": {"isomer_shift_mm_per_s": null, "quadrupole_splitting_mm_per_s": 0.37, "Vzz_1e21_V_per_m2": 3.49, "asymmetry": 0, "Vzz_axis": "along c"}, "Au3": {"isomer_shift_mm_per_s": null, "quadrupole_splitting_mm_per_s": -0.78, "Vzz_1e21_V_per_m2": -7.17, "asymmetry": 0.4, "Vzz_axis": "along c (towards a neighbouring In)"}}}, "ground_state": {"method": "r²SCAN", "program": "dft", "energy_above_hull_meV_per_atom": 77, "magnetic_order": "none"}, "notes_on_the_results": {"notes": ["The parameters are for atoms at rest. Velocities are for the γ ray of 77.3 keV. The splitting has the sign of eQVzz, for the ground level's tabulated quadrupole moment Q of +547 mb (Stone, IAEA, INDC(NDS)-0833, 2021). A site's number counts its element's sites in the structure's order.", "At Au1 the isomer shift comes out as +3.65 mm/s.", "At Au1, a coarser mesh of k-points changes the quadrupole splitting by 0.08 mm/s.", "So its gradient, in 10²¹ V/m², isn't given as a value: Vzz = +1.47 along c and η = 0.", "At Au2 the isomer shift comes out as +3.65 mm/s.", "At Au2, a coarser mesh of k-points changes the quadrupole splitting by 0.08 mm/s.", "At Au3 the isomer shift comes out as +3.60 mm/s.", "By Löwdin's projections in the DFT code, Au1's d orbitals hold 9.67 electrons, and dxy + dx²−y² − (dxz + dyz)/2 − dz² is 0.00, with z along the axis of Vzz; Au2's d orbitals hold 9.67 electrons, and dxy + dx²−y² − (dxz + dyz)/2 − dz² is 0.00, with z along the axis of Vzz; Au3's d orbitals hold 9.67 electrons, and dxy + dx²−y² − (dxz + dyz)/2 − dz² is +0.01, with z along the axis of Vzz. These counts move charge from anions to cations, so they compare only between sites with like neighbours, and to about 0.03 electron. A positive imbalance makes Vzz more positive, but uneven p orbitals, which aren't counted, often outweigh it.", "The isomer shift is against a source in Pt, from the density at the nucleus by a straight line that is fitted to the measured shifts of 12 sites. It misses those by nearly a fifth of their range, so the shift isn't given as a value."]}, "run_times": {"this_property": ["r²SCAN single point with electric field gradients (10 atoms, 1,440 k-points): 88 s on 4 vCPUs (Intel Xeon).", "r²SCAN single point with electric field gradients on a coarser k-mesh as a check (10 atoms, 726 k-points): 44 s on 4 vCPUs (Intel Xeon).", "r²SCAN single point (10 atoms, 384 k-points): 50 s on 4 vCPUs (AMD EPYC).", "Together these used 12 vCPU-minutes."]}}